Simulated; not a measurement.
{"formula": "Ba2In5P5", "space_group": "Pnma", "property": "surface energy and band edges", "of": {"face": "(0 0 1)", "terminations": ["InP, with In at 0.57 Å and P at 0.78 Å beneath it as cut", "Ba2InP, with InP at 1.17 Å, In at 1.72 Å and P at 2.00 Å beneath it as cut"]}, "method": {"name": "r²SCAN+rVV10 on a slab, with HSE06 for the band edges that are marked so", "program": "dft", "known_error": "In our tests on ten faces, ionisation energies were on average 0.4 eV off in HSE06 and 0.8 in r²SCAN, and up to 1.1 and 1.7 too low (MgO), and seven faces' affinities 0.3 and 0.4 eV off on average, and up to 0.9 and 1.2; the surface energy is untested."}, "notes": ["The band edges are the crystal's own, and leave out the face's states in the gap, which either side may hold.", "The cut breaks 8.3 Ba–P (3.23 to 3.51 Å) and 5.5 In–P (2.59 to 2.67 Å) bonds per nm², for the two new faces together.", "The slab's two sides differ, so its energy and stress are their means, and any pair of numbers is in the order of the terminations.", "The slab is bare and stoichiometric. A learned potential (PET-OMat) chose its cut and starting positions, from which r²SCAN+rVV10 relaxed it, with its middle held. A reconstruction may have been missed."], "caution": "Some of these results are doubtful; see the notes after them.", "structure": {"cell": {"a": 17.316, "b": 4.17, "c": 17.519}, "sites": [["Ba", "4c", 0.0196, 0.25, 0.1216], ["Ba", "4c", 0.0415, 0.25, 0.63], ["In", "4c", 0.1576, 0.25, 0.3102], ["In", "4c", 0.1717, 0.25, 0.9412], ["In", "4c", 0.2897, 0.25, 0.6258], ["In", "4c", 0.3134, 0.25, 0.2767], ["In", "4c", 0.3298, 0.25, 0.9725], ["P", "4c", 0.084, 0.25, 0.4412], ["P", "4c", 0.1046, 0.25, 0.8088], ["P", "4c", 0.3025, 0.25, 0.1249], ["P", "4c", 0.3849, 0.25, 0.5116], ["P", "4c", 0.3917, 0.25, 0.7353]], "relaxed_in": "r²SCAN+rVV10", "starting_structure": "a measured one from the Crystallography Open Database", "slab": {"atoms": 96, "thickness_A": 35.0, "surface_cell": {"a": 4.17, "b": 17.32, "gamma": 90.0}}}, "values": {"mean_surface_energy_J_per_m2": 0.78, "ionisation_energy_eV": [4.29, 3.05], "electron_affinity_eV": [3.7, 2.46], "ionisation_energy_hse06_eV": [4.35, 3.11], "electron_affinity_hse06_eV": [3.5, 2.25], "empty_surface_states_below_conduction_bottom_eV": 0.16, "mean_tensile_surface_stress_averaged_over_directions_N_per_m": 0.5, "outer_atoms_move_out_from_slab_middle_A": [{"P": -0.04, "In": -0.46}, {"Ba": {"least": -0.33, "greatest": -0.19}, "P": 0.02, "In": 0.41}]}, "ground_state": {"method": "r²SCAN+rVV10", "program": "dft", "energy_above_hull_meV_per_atom": 0, "magnetic_order": "none"}, "notes_on_the_results": {"notes": ["Relaxing forms new P–P bonds of 2.22 Å.", "It moves In atoms by up to 1.0 Å, so the values are of a face that has rearranged, and may no longer end as it was cut.", "Another cut of this face gives 0.87 J/m².", "The remaining notes are on the crystal's structure and ground state.", "At its size, the gap in r²SCAN+rVV10 is typically 20 to 40% too narrow, by our tests, and can be under half the real one."]}, "run_times": {"this_property": ["The learned potential PET-OMat, first guess at the structure, which DFT may not use (48 atoms): 15 s on 4 vCPUs (AMD EPYC).", "The learned potential PET-OMat, screening and relaxations of candidate slabs, 4 runs: from 2.3 min (at most 128 atoms, 1 face) to 11 min (at most 200 atoms, 4 faces) on 16 vCPUs (AMD EPYC), summing to 25 min.", "r²SCAN+rVV10 relaxation in a fixed cell, 7 runs (cell with vacuum): from 55 s (48 atoms, 12 k-points, 6 steps) to 3.7 min (96 atoms, 12 k-points, 6 steps) on 16 vCPUs (AMD EPYC), summing to 17 min.", "r²SCAN+rVV10 relaxation in a fixed cell (48 atoms, 12 k-points, cell with vacuum, 4 steps): 5 s on one H100 GPU.", "r²SCAN+rVV10 single point, 2 runs: 4 s (48 atoms, 35 k-points) and 5 s (96 atoms, 7 k-points, cell with vacuum) on one H100 GPU.", "r²SCAN+rVV10 single point, 12 runs: from 13 s (48 atoms, 4 k-points, cell with vacuum) to 9.7 min (96 atoms, 52 k-points, cell with vacuum) on 16 vCPUs, summing to 24 min.", "r²SCAN+rVV10 single point, 4 runs (48 atoms): from 44 s (28 k-points) to 1.8 min (14 k-points, cell with vacuum) on 4 vCPUs, summing to 4.9 min.", "r²SCAN+rVV10 single point with band energies, 5 runs: from 22 s (48 atoms, 24 k-points, bands at 1 k-point) to 7.4 min (144 atoms, 7 k-points, bands at 15 k-points, cell with vacuum) on 16 vCPUs, summing to 23 min.", "HSE06 single point with band energies (48 atoms, 5 k-points, bands at 1 k-point): 36 s on 32 vCPUs (AMD EPYC).", "HSE06 single point, 4 runs (4 k-points, cell with vacuum): from 74 s (48 atoms) to 11 min (96 atoms) on 16 vCPUs (AMD EPYC), summing to 16 min.", "Together these used 29 vCPU-hours and 13 s of an H100.", "These runs were for 4 cuts of its faces together."]}}